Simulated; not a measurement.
{"formula": "CaMn3Ge2", "space_group": "P6_3/mmc", "property": "relaxed structure and formation energy", "method": {"name": "r²SCAN", "program": "dft", "known_error": "On magnetic metals in our tests, it missed measured formation enthalpies by 0.08 eV per atom and volumes by 2% on average. Its competing phases and elements may have used any of our builds. Put on one zero, their energies agreed within 0.13 meV per atom in nine of ten, but about one magnetic run in fifty ended in another state."}, "notes": ["The hull is built from a list of measured and predicted phases of these elements, in the same method. Most of those were relaxed by a learned potential and then loosely by DFT, which in a few left the potential's cell as it was.", "In our tests the cohesive energies of 22 transition metals missed by 0.4 eV per atom on average, and a compound carries its elements' errors in proportion.", "The states at the Fermi level are averaged over about 0.1 eV.", "A label such as Mn1 counts that element's sites, in the structure's order.", "The formation energy is relative to fcc Ca, antiferromagnetic δ-Mn (lower in r²SCAN than its usual form) and diamond Ge.", "Our list of phases has no other structure of this formula, so none was compared.", "r²SCAN can give a metal moments that are too large, or that the real one lacks, and can choose the wrong order.", "r²SCAN's large moments on Mn made several metals' volumes over 5% too large in our tests."], "structure": {"cell": {"a": 4.267, "c": 14.163}, "sites": [["Ca", "2b", 0, 0, 0.25], ["Mn", "2a", 0, 0, 0], ["Mn", "4f", "1/3", "2/3", 0.0744], ["Ge", "4f", "1/3", "2/3", 0.6145]], "relaxed_in": "r²SCAN", "before_relaxation": {"source": "a calculated one from the Alexandria database", "space_group": "P6_3/mmc", "cell": {"a": 4.148, "c": 13.837}, "sites": [["Ca", "2b", 0, 0, 0.25], ["Mn", "2a", 0, 0, 0], ["Mn", "4f", "1/3", "2/3", 0.0731], ["Ge", "4f", "1/3", "2/3", 0.6069]]}}, "values": {"formation_energy_eV_per_atom": -0.368, "energy_above_hull_meV_per_atom": 62, "cohesive_energy_eV_per_atom": 3.62, "band_gap_eV": 0.0, "states_at_fermi_level_per_eV_per_atom": 0.46, "unenhanced_sommerfeld_coefficient_mJ_per_K2_per_mol_of_atoms": 1.08, "density_g_per_cm3": 5.21, "volume_Å3_per_atom": 18.61, "magnetic_order": "ferrimagnetic", "kind_of_order_is_decided_in_this_method": true, "net_moment_μB_per_formula_unit": 3.3, "dimensions_of_bonding": 3, "is_polar": false, "nearest_neighbours_Å": {"Mn–Ge": 2.53, "Mn–Mn": 2.68, "Ca–Ge": 3.12}, "neighbours": {"Ca": "6 Ge at 3.12 Å and 8 Mn (6 at 3.50 and 2 at 3.54 Å)", "Mn1": "6 Mn at 2.68 Å, 6 Ge at 2.95 Å and 2 Ca at 3.54 Å", "Mn2": "4 Ge (3 at 2.53 and 1 at 2.67 Å), 3 Mn at 2.68 Å and 3 Ca at 3.50 Å [3 more Mn at 3.24 Å]", "Ge": "7 Mn (3 at 2.53, 1 at 2.67 and 3 at 2.95 Å) and 3 Ca at 3.12 Å"}, "shortest_distances_of_other_pairs_Å": {"Ge–Ge": 3.84}, "lowest_mixture_of_other_formulas": [{"formula": "CaMn2Ge2", "space_group": "I4/mmm", "share_of_atoms": 0.833, "formation_energy_eV_per_atom": -0.516, "structure_is_from": "the Materials Project"}, {"formula": "Mn", "share_of_atoms": 0.167}], "energy_above_that_mixture_meV_per_atom": 62}, "notes_on_the_results": {"notes": ["DFT reaches this structure both by itself and after a learned potential has taken the relaxation's first steps. No distortion of lower symmetry was looked for, except any that an order of spins or orbitals brings, so the crystal may be unstable against one."]}, "run_times": {"relaxation_and_ground_state": ["The learned potential PET-OMat, first guess at the structure, which DFT may not use (12 atoms): 11 s on 4 vCPUs (AMD EPYC).", "r²SCAN single point, 13 runs (12 atoms, spin-polarised): from 22 s (300 k-points, light settings) to 50 s (243 k-points, light settings) on 4 vCPUs (Intel Xeon), summing to 7.6 min.", "r²SCAN single point, 20 runs (spin-polarised): from 10 s (12 atoms, 300 k-points, light settings) to 36 s (24 atoms, 150 k-points, light settings) on 16 vCPUs, summing to 6.5 min.", "r²SCAN relaxation, 7 runs (12 atoms, spin-polarised): from 10 s (243 k-points, 7 steps) to 44 s (98 k-points, 12 steps) on 16 vCPUs, summing to 3.1 min.", "r²SCAN single point with band energies (12 atoms, 576 k-points, bands at 101 k-points, spin-polarised): 32 s on 16 vCPUs (Intel Xeon).", "Together these used 3.2 vCPU-hours."]}}